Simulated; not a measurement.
{"property": "how strain changes a hop's barrier", "host": "bcc Mo", "formula": "Mo", "defect": "Si on a site of Mo paired with a vacancy of Mo", "symbol": "Si_Mo–v_Mo", "method": "Plane-wave PAW DFT, in a supercell of 128 sites with 4×4×4 k-points, Methfessel–Paxton smearing of 0.2 eV and the defect's own symmetry, at 0 K and without vibrations, dispersion or spin–orbit coupling. The starts are the lowest form and the highest saddle of the lowest path for long-range travel that a search with elastic bands had found in r²SCAN, without strain and with an older build. That path keeps the vacancy within 4.5 Å of the guest. PBEsol relaxed the atoms to 0.005 eV/Å without strain, and to 0.01 at each strain of the series. The saddle, to twice those forces, came from a minimum-mode search on 2×2×2 k-points that tested its curvature and order once but not its ends, and was mostly followed by relaxations across that mode and our own Newton steps along it. r²SCAN and RPBE each moved the atoms again, without strain. Each method has its own lattice and elastic constants, and its cutoff's middle is 390 eV in PBEsol, 450 eV in r²SCAN and 390 eV in RPBE. Each relaxed cell was searched for lower electronic states of that symmetry. A strained one starts from the unstrained structure and magnetic order, so another form may come lower under strain. Dipoles come from the stress less the perfect supercell's, averaged over the defect's own symmetry.", "known_error": "This kind missed its check against measurements. The main methods missed five measured migration volumes, all small and four of them in metals, by 93% of their mean size on average, and one in its sign. PBEsol came within 15% on average of ten activation volumes of diffusion in Cu, Ag, Au and Al, but those are mostly the vacancy's formation. Five interstitials' anisotropies at rest in bcc metals came within 4% on average, though four were measured only as one range. No compound or saddle's anisotropy was checked. The k-mesh suits the barrier and the migration volume, in which its error mostly cancels, but is coarse for each state's own relaxation volume and dipole. ", "definitions": "Strain and stress are positive in tension. The conventional cell's a lies along x and its b in the plane of x and y, and tensors are listed as xx, yy, zz, yz, xz and xy. The elastic dipole is minus the formation energy's slope in the strain, with the atoms' chemical potentials fixed. The relaxation volume is that energy's slope in the pressure, where 1 Å³ is 6.24 meV/GPa. It's the crystal's change of volume at a fixed number of sites. An atom's listed neighbours are only its nearest, and may leave out bonds that are over about a tenth longer. So these volumes and the series leave out the new site that a vacancy's atom may take elsewhere, which its formation volume and enthalpy would include. The barrier is the saddle's energy over the lowest form's, which needn't lie beside it, and leaves out the defect's formation. The migration dipole is the saddle's less the mean over the lowest form's orientations, and a positive migration volume means that pressure raises the barrier. Under biaxial strain the crystal is a film on the named plane with a free face, and under uniaxial stress a bar along the named direction with free sides, both by linear elasticity. Slopes are for the printed orientation under each equivalent plane or direction. The series takes at each sign the one that lowers the energy most, as if the defect could turn, and does so for the form and the saddle separately, so it gives the easiest copy of this hop, which needn't be enough for long-range travel. The barrier's slopes hold only while a strain splits the lowest form's orientations by less than kT.", "notes": ["Another form lay within 0.15 eV of the lowest, and could fall below it under strain."], "host_crystal": {"space_group": "Im-3m", "a_b_c_Å": {"PBEsol": [3.13, 3.13, 3.13], "r²SCAN": [3.151, 3.151, 3.151], "RPBE": [3.175, 3.175, 3.175]}, "volume_per_atom_Å3": {"PBEsol": 15.33, "r²SCAN": 15.64, "RPBE": 16.0}, "bulk_modulus_GPa": {"PBEsol": 280, "r²SCAN": 272, "RPBE": 249}, "elastic_constants_in_PBEsol_GPa": {"C11": 498, "C12": 171, "C44": 106}}, "lowest_form": {"structure_in_PBEsol": {"point_group_within_0.04_Å": "3m", "in_words": "One Si has 10 Mo at 2.67 to 2.99 Å, and lies on a site of Mo, which in the perfect crystal has 8 neighbours at a mean 2.71 Å. A site of Mo, which in the perfect crystal has 8 neighbours at a mean 2.71 Å, is empty, with 1 Si at 2.57 Å and 7 Mo at 2.65 to 2.69 Å from its middle.", "nearest_atoms_Å": ["Si -0.74 -0.74 0.74", "Mo 2.24 -0.80 0.80", "Mo -0.80 2.24 0.80", "Mo -0.80 -0.80 -2.24", "Mo -2.38 0.75 -0.75", "Mo 0.75 0.75 2.38", "Mo 0.75 -2.38 -0.75", "Mo 2.30 -0.81 -2.30", "Mo 2.30 2.30 0.81", "Mo 2.29 2.29 -2.29", "Mo -0.81 2.30 -2.30", "Mo -2.38 -2.38 -0.73", "Mo 0.73 -2.38 2.38", "Mo -2.38 0.73 2.38", "Mo -2.38 -2.38 2.38"]}, "Bader_charges_and_volumes_in_PBEsol": "Si -0.37 e and 16.0 Å³", "elastic_dipole_eV": {"PBEsol": [-15.7, -15.7, -15.7, -0.1, -0.1, 0.1], "r²SCAN": [-15.1, -15.1, -15.1, -0.1, -0.1, 0.1], "RPBE": [-13.9, -13.9, -13.9, -0.1, -0.1, 0.1]}, "relaxation_volume_Å3": {"PBEsol": -9.0, "r²SCAN": -8.9, "RPBE": -8.9}}, "saddle": {"structure_in_PBEsol": {"point_group_within_0.04_Å": "m", "in_words": "One Si has 8 Mo at 2.65 to 2.75 Å, and lies on a site of Mo, which in the perfect crystal has 8 neighbours at a mean 2.71 Å. A site of Mo, which in the perfect crystal has 8 neighbours at a mean 2.71 Å, is empty, with 1 Mo at 1.65 Å, 6 Mo at 2.61 to 2.73 Å and 1 Si at 2.73 Å from its middle. The host's other largest moves are Mo by 1.07 Å.", "nearest_atoms_Å": ["Si -0.80 -0.78 0.78", "Mo 1.72 -0.19 0.19", "Mo -0.71 2.25 0.75", "Mo -0.71 -0.75 -2.25", "Mo 2.35 2.31 -2.31", "Mo -2.32 0.78 -0.78", "Mo -2.33 -2.36 -0.77", "Mo -0.75 2.34 -2.34", "Mo -2.33 0.77 2.36", "Mo -2.34 -2.35 2.35", "Mo 0.80 -2.32 2.32", "Mo 2.38 -0.79 -2.36", "Mo 2.38 2.36 0.79", "Mo 0.76 0.79 2.41", "Mo 0.76 -2.41 -0.79"]}, "Bader_charges_and_volumes_in_PBEsol": "Si -0.40 e and 15.0 Å³", "elastic_dipole_eV": {"PBEsol": [-14.9, -17.0, -17.0, 1.8, -2.4, 2.4], "r²SCAN": [-13.8, -16.1, -16.1, 1.9, -2.2, 2.2], "RPBE": [-12.8, -14.6, -14.6, 1.7, -2.1, 2.1]}, "relaxation_volume_Å3": {"PBEsol": -9.3, "r²SCAN": -9.0, "RPBE": -9.0}}, "hop": {"largest_moves_between_its_ends": "Mo by (-1.5, 1.6, -1.6) Å", "barrier_eV": {"PBEsol": 1.3, "r²SCAN": 1.43, "RPBE": 1.25}, "migration_dipole_eV": {"PBEsol": [0.8, -1.4, -1.4, 1.8, -2.4, 2.4], "r²SCAN": [1.3, -1.0, -1.0, 1.9, -2.2, 2.2], "RPBE": [1.1, -0.8, -0.8, 1.7, -2.1, 2.1]}, "migration_volume_Å3": {"PBEsol": -0.4, "r²SCAN": -0.1, "RPBE": -0.1}, "slopes_of_the_barrier": {"meV_per_%_of_biaxial_strain": {"(1 1 0), (1 0 -1)": {"PBEsol": 59, "r²SCAN": 52, "RPBE": 47}, "(1 -1 0), (1 0 1)": {"PBEsol": -31, "r²SCAN": -32, "RPBE": -33}, "(0 1 -1)": {"PBEsol": -42, "r²SCAN": -47, "RPBE": -42}, "(0 1 1)": {"PBEsol": 28, "r²SCAN": 23, "RPBE": 21}}, "meV_per_%_of_strain_under_uniaxial_stress": {"[1 0 0]": {"PBEsol": -15, "r²SCAN": -18, "RPBE": -15}, "[0 1 0], [0 0 1]": {"PBEsol": 12, "r²SCAN": 11, "RPBE": 8}}}, "classical_rates_with_an_assumed_prefactor_of_1e13_per_s": {"at_400_°C": {"log10_of_hops_per_s": {"PBEsol": 3.3, "r²SCAN": 2.3, "RPBE": 3.7}, "factor_at_1_GPa_of_pressure": {"PBEsol": 1.0, "r²SCAN": 1.0, "RPBE": 1.0}, "range_of_the_methods_in_decades": 1.4}}}, "agreement_of_the_methods": "Each of the defect's volumes and slopes has 3 methods. Of the 8 that aren't close to zero, they agree on every sign, and their range is a median 14% of the largest size.", "series_in_PBEsol": {"hydrostatic_pressure": {"volume_change_%": [-1.5, 0.0, 1.5], "pressure_GPa": [4.34, 0.0, -4.06], "lowest_form": {"mean_distance_from_Si_to_its_10_nearest_Mo_Å": [2.79, 2.807, 2.825], "mean_distance_from_an_empty_site_of_Mo_to_its_neighbours_Å": [2.642, 2.66, 2.678]}, "saddle": {"mean_distance_from_Si_to_its_8_nearest_Mo_Å": [2.688, 2.703, 2.719], "mean_distance_from_an_empty_site_of_Mo_to_its_neighbours_Å": [2.535, 2.552, 2.568]}, "barrier_eV": [1.29, 1.301, 1.309]}, "biaxial_strain_on_(1 1 0)_unless_another_is_named": {"strain_%": [-2.0, -1.0, 0.0, 1.0, 2.0], "stress_GPa": [-10.17, -4.84, 0.0, 4.36, 8.28], "volume_change_per_unit_strain": 1.09, "lowest_form": {"plane": ["(1 1 0)", "(1 1 0)", null, "(1 -1 0)", "(1 -1 0)"], "mean_distance_from_Si_to_its_10_nearest_Mo_Å": [2.779, 2.793, 2.807, 2.818, 2.83], "mean_distance_from_an_empty_site_of_Mo_to_its_neighbours_Å": [2.634, 2.647, 2.66, 2.674, 2.687]}, "saddle": {"plane": ["(1 1 0)", "(1 1 0)", null, "(0 1 -1)", "(0 1 -1)"], "mean_distance_from_Si_to_its_8_nearest_Mo_Å": [2.68, 2.691, 2.703, 2.718, 2.731], "mean_distance_from_an_empty_site_of_Mo_to_its_neighbours_Å": [2.527, 2.539, 2.552, 2.563, 2.573]}, "barrier_eV": [1.151, 1.234, 1.301, 1.25, 1.186]}, "uniaxial_stress_along_[1 0 0]_unless_another_is_named": {"strain_%": [-1.0, 0.0, 1.0], "stress_GPa": [-4.2, 0.0, 4.0], "volume_change_per_unit_strain": 0.49, "lowest_form": {"mean_distance_from_Si_to_its_10_nearest_Mo_Å": [2.802, 2.807, 2.813], "mean_distance_from_an_empty_site_of_Mo_to_its_neighbours_Å": [2.654, 2.66, 2.666]}, "saddle": {"direction": ["[0 1 0]", null, "[1 0 0]"], "mean_distance_from_Si_to_its_8_nearest_Mo_Å": [2.699, 2.703, 2.71], "mean_distance_from_an_empty_site_of_Mo_to_its_neighbours_Å": [2.546, 2.552, 2.556]}, "barrier_eV": [1.279, 1.301, 1.28]}}, "run_times": ["PBEsol relaxation and search for lower states of the perfect supercell, in the DFT code (128 atoms): 115 s on 32 vCPUs (AMD EPYC).", "PBEsol relaxation and search for lower states, in the DFT code (127 atoms): 537 s on 32 vCPUs (AMD EPYC).", "PBEsol relaxations and searches for lower states under strain of the perfect supercell, in the DFT code, 6 runs (128 atoms): 146 to 1,247 s each on 32 vCPUs (AMD EPYC).", "PBEsol relaxations and searches for lower states under strain, in the DFT code, 3 runs (127 atoms): 1,162 to 2,577 s each on 32 vCPUs (AMD EPYC).", "PBEsol saddle search, in the DFT code (127 atoms): 726 s on 32 vCPUs (AMD EPYC).", "PBEsol saddle search and search for lower states, in the DFT code (127 atoms): 884 s on 32 vCPUs (AMD EPYC).", "PBEsol saddle searches and searches for lower states under strain, in the DFT code, 3 runs (127 atoms): 1,305 to 8,513 s each on 32 vCPUs (AMD EPYC, Intel Xeon).", "PBEsol saddle searches and searches for lower states under strain, in the DFT code, in which at least one calculation stopped for want of memory, 2 runs (127 atoms): 630 to 1,485 s each on 32 vCPUs (AMD EPYC).", "r²SCAN relaxation and search for lower states of the perfect supercell, in the DFT code (128 atoms): 70 s on 32 vCPUs (AMD EPYC).", "r²SCAN relaxation and search for lower states, in the DFT code (127 atoms): 971 s on 32 vCPUs (AMD EPYC).", "r²SCAN saddle search and search for lower states, in the DFT code (127 atoms): 1,263 s on 32 vCPUs (AMD EPYC).", "RPBE relaxation and search for lower states of the perfect supercell, in the DFT code (128 atoms): 49 s on 32 vCPUs (AMD EPYC).", "RPBE relaxation and search for lower states, in the DFT code (127 atoms): 572 s on 32 vCPUs (AMD EPYC).", "RPBE saddle search and search for lower states, in the DFT code (127 atoms): 958 s on 32 vCPUs (AMD EPYC)."]}